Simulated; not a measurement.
{"formula": "Cu9Ti2O6(B2O5)2(BO3)2", "space_group": "P-1", "property": "orbital make-up of the electronic states", "method": {"name": "r²SCAN+U (U = 3 eV on Cu and 1.4 eV on Ti), with Löwdin's projections of the states", "program": "our DFT code", "known_error": "In our tests on eleven compounds of Cr to Ni, VASP's U, which acts on other orbitals than our DFT code's, gave the d states 1 to 9 points more of the valence edge, in one made the lowest empty state another band's, and moved the d states' centre up by up to 0.4 eV and the anion's p down by up to 0.6 in the five where those were compared, while another choice of orbitals often changes a share by 10 to 60% of itself."}, "notes": ["Our DFT code projects the states on free atoms' orbitals, made orthogonal by Löwdin's method, and our own script averages over energy, so counts and shares are approximate.", "A shell's centre is the mean energy of the middle 80% of its filled states, over all its element's atoms, and its marks are the means around their 10% and 90% points. Its count includes its share of the bonds, so a formally empty shell has one too.", "What a shell has below the lowest energy that is counted, as in the 2s bands of N, O and F, is left out, so its count can be short.", "Energies are from the valence-band top, and states are counted down to −12 eV. A shell may have gaps between its marks, so its centre is a mean and needn't be a level. Weight in a distant band can pull a mark far out, and the centre too.", "The U lowers the filled states of the shell that it acts on and raises the empty ones, so these figures depend on its size.", "The shares of the highest filled and the lowest empty state are means over any states that are degenerate with them. Those within 0.3 eV can differ, since a flatter band nearby can outweigh that state.", "The rest of the states lies in shells that aren't named, such as most elements' outer s, or in no orbital, as between the atoms. Most metals' empty p shells aren't projected on, so their neighbours' counts and shares take in part of that weight.", "The remaining notes are on the crystal's structure and ground state.", "In our tests on ten oxides and oxychlorides of divalent Cu, the gap in r²SCAN with a U missed measured ones by 0.4 eV on average, and was from 1.0 too narrow to 0.4 too wide.", "r²SCAN+U can choose the wrong magnetic order, or give one to a crystal that really has none."], "caution": "The crystal's structure or ground state is in some doubt; see the notes after the results.", "values": {"filled_shells": {"Cu 3d": {"electrons_per_atom": 9.2, "centre_eV": -3.29, "lower_mark_eV": -5.5, "upper_mark_eV": -1.4}, "Ti 3d": {"electrons_per_atom": 1.9, "centre_eV": -3.56, "lower_mark_eV": -5.4, "upper_mark_eV": -1.4}, "B 2p": {"electrons_per_atom": 1.1, "centre_eV": -5.12, "lower_mark_eV": -7.7, "upper_mark_eV": -2.4}, "O 2p": {"electrons_per_atom": 5.0, "centre_eV": -3.37, "lower_mark_eV": -6.7, "upper_mark_eV": -0.9}}, "shares_within_0.3_eV_of_the_valence_band_top_percent": {"O 2p": 70, "Cu 3d": 25, "Ti 3d": 1, "the rest": 4}, "shares_within_0.3_eV_of_the_conduction_band_bottom_percent": {"Cu 3d": 67, "O 2p": 23, "Ti 3d": 3, "B 2p": 1, "the rest": 6}, "shares_of_the_highest_filled_state_percent": {"O 2p": 72, "Cu 3d": 24, "the rest": 3}, "shares_of_the_lowest_empty_state_percent": {"Cu 3d": 70, "O 2p": 19, "Ti 3d": 4, "B 2p": 1, "the rest": 7}}, "structure": {"cell": {"a": 7.275, "b": 10.653, "c": 11.453, "alpha": 104.33, "beta": 96.48, "gamma": 90.75}, "sites": [["Cu", "2i", 0.0527, 0.2891, 0.3101], ["Cu", "2i", 0.0822, 0.2636, 0.8658], ["Cu", "2i", 0.1346, 0.9965, 0.389], ["Cu", "2i", 0.1847, 0.8583, 0.9803], ["Cu", "2i", 0.2372, 0.5036, 0.5152], ["Cu", "2i", 0.3357, 0.129, 0.0071], ["Cu", "2i", 0.3835, 0.0014, 0.612], ["Cu", "2i", 0.3722, 0.7343, 0.2068], ["Cu", "2i", 0.4261, 0.7189, 0.7127], ["Ti", "2i", 0.1182, 0.5868, 0.9296], ["Ti", "2i", 0.3863, 0.3978, 0.0473], ["B", "2i", 0.0372, 0.5751, 0.3147], ["B", "2i", 0.0599, 0.9942, 0.7909], ["B", "2i", 0.183, 0.7616, 0.4824], ["B", "2i", 0.3287, 0.244, 0.5337], ["B", "2i", 0.4274, 0.0046, 0.2069], ["B", "2i", 0.492, 0.4352, 0.6973], ["O", "2i", 0.0545, 0.1066, 0.2807], ["O", "2i", 0.0529, 0.1008, 0.7424], ["O", "2i", 0.069, 0.477, 0.3705], ["O", "2i", 0.0712, 0.4413, 0.7916], ["O", "2i", 0.0961, 0.7121, 0.8436], ["O", "2i", 0.1083, 0.6993, 0.3663], ["O", "2i", 0.1207, 0.4178, 0.0169], ["O", "2i", 0.1598, 0.9955, 0.8986], ["O", "2i", 0.1708, 0.7373, 0.0815], ["O", "2i", 0.1908, 0.8932, 0.5066], ["O", "2i", 0.2341, 0.3163, 0.467], ["O", "2i", 0.2419, 0.6926, 0.5645], ["O", "2i", 0.3192, 0.1126, 0.5048], ["O", "2i", 0.3492, 0.993, 0.092], ["O", "2i", 0.3514, 0.2542, 0.9089], ["O", "2i", 0.3673, 0.5501, 0.9566], ["O", "2i", 0.3826, 0.5505, 0.2024], ["O", "2i", 0.4042, 0.9136, 0.2728], ["O", "2i", 0.4198, 0.2786, 0.1407], ["O", "2i", 0.4172, 0.5314, 0.6539], ["O", "2i", 0.4492, 0.8983, 0.7269], ["O", "2i", 0.449, 0.3041, 0.6392]], "relaxed_in": "r²SCAN+U (U = 3 eV on Cu and 1.4 eV on Ti)", "starting_structure": "a measured one from the Crystallography Open Database"}, "ground_state": {"method": "r²SCAN+U", "program": "our DFT code", "energy_above_hull_meV_per_atom": 37, "magnetic_order": "antiferromagnetic"}, "notes_on_the_results": {"notes": ["The remaining notes are on the crystal's structure and ground state.", "The electrons with a U may settle in several states, and this is the lowest that a search found in this cell."]}, "run_times": {"this_property": ["Our DFT code, r²SCAN+U single point with density of states (156 atoms, 36 k-points, 160-point k-mesh for the density of states, spin-polarised): 77 min on 32 vCPUs (Intel Xeon)."]}}